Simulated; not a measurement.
{"formula": "C10H13N3O6", "space_group": "P1", "property": "Bader charges", "method": {"name": "r²SCAN+rVV10, with Bader's analysis of the density", "program": "our DFT code", "known_error": "In our tests on over 100 crystals, our DFT code's and VASP's mean charges of an element differed by 0.01 e in the median, and by about 0.3 e at most, in perchlorates, where our DFT code's match a calculation with all the electrons."}, "notes": ["Sites are numbered by element in the order of the structure's list, and are given only where an element's atoms differ by 0.05 e or more.", "A Bader charge is not an oxidation state: in a salt it's usually smaller, and in an alloy it also counts how the atoms share the space.", "Our own script averages the atoms' charges, and gives any maximum of the density on a bond between two like atoms of a non-metal or metalloid to those atoms.", "The remaining notes are on the crystal's structure and ground state.", "In a crystal of molecules, the gap in r²SCAN+rVV10 was typically 35 to 45% narrower than by G₀W₀ in our tests."], "structure": {"cell": {"a": 5.363, "b": 9.218, "c": 12.058, "alpha": 108.34, "beta": 99.7, "gamma": 98.58}, "sites": [["C", "1a", 0, 0, 0], ["C", "1a", -0.0067, 0.0083, 0.793], ["C", "1a", 0.1581, 0.1273, 0.6802], ["C", "1a", 0.164, 0.9276, 0.7419], ["C", "1a", 0.1873, 0.8872, 0.9945], ["C", "1a", 0.3465, 0.5188, 0.2911], ["C", "1a", 0.3629, 0.721, 0.2316], ["C", "1a", 0.5254, 0.6343, 0.18], ["C", "1a", 0.5951, 0.0265, 0.4644], ["C", "1a", 0.62, 0.5398, 0.9731], ["C", "1a", 0.6646, 0.5422, 0.6433], ["C", "1a", 0.6875, 0.6649, 0.0984], ["C", "1a", 0.6919, 0.3857, 0.9761], ["C", "1a", 0.694, 0.2115, 0.2794], ["C", "1a", 0.7093, 0.6228, 0.5708], ["C", "1a", 0.8021, 0.0311, 0.3973], ["C", "1a", 0.8094, 0.4334, 0.6816], ["C", "1a", 0.8429, 0.1072, 0.3215], ["C", "1a", 0.8355, 0.9803, 0.8775], ["C", "1a", 0.9159, 0.6272, 0.5036], ["H", "1a", 0.0364, 0.2444, 0.0577], ["H", "1a", 0.0737, 0.492, 0.5794], ["H", "1a", 0.1247, 0.6804, 0.3541], ["H", "1a", 0.1965, 0.2086, 0.6348], ["H", "1a", 0.22, 0.8239, 0.7511], ["H", "1a", 0.2402, 0.1809, 0.1478], ["H", "1a", 0.2988, 0.1868, 0.0185], ["H", "1a", 0.2203, 0.4565, 0.9547], ["H", "1a", 0.2756, 0.6185, 0.9209], ["H", "1a", 0.2979, 0.4378, 0.3355], ["H", "1a", 0.3055, 0.4457, 0.827], ["H", "1a", 0.3196, 0.8278, 0.2228], ["H", "1a", 0.3934, 0.9741, 0.6186], ["H", "1a", 0.4338, 0.1582, 0.387], ["H", "1a", 0.4942, 0.5532, 0.6801], ["H", "1a", 0.6215, 0.4222, 0.2061], ["H", "1a", 0.5763, 0.6952, 0.554], ["H", "1a", 0.6618, 0.7767, 0.0903], ["H", "1a", 0.7336, 0.584, 0.9192], ["H", "1a", 0.7014, 0.0595, 0.8901], ["H", "1a", 0.7224, 0.86, 0.8407], ["H", "1a", 0.8919, 0.6737, 0.1349], ["H", "1a", 0.8658, 0.9791, 0.0552], ["H", "1a", 0.8791, 0.2141, 0.7653], ["H", "1a", 0.9384, 0.9617, 0.4165], ["H", "1a", 1.0134, 0.0954, 0.285], ["O", "1a", 0.033, 0.424, 0.6588], ["O", "1a", 0.0972, 0.5498, 0.5147], ["O", "1a", 0.0991, 0.7496, 0.92], ["O", "1a", 0.4054, 0.9401, 0.064], ["O", "1a", 0.4112, 0.1018, 0.4519], ["O", "1a", 0.4736, 0.2243, 0.3053], ["O", "1a", 0.5124, 0.2685, 0.9481], ["O", "1a", 0.6015, 0.9499, 0.532], ["O", "1a", 0.7043, 0.3565, 0.7362], ["O", "1a", 0.7931, 0.2835, 0.2203], ["O", "1a", 0.9111, 0.7049, 0.4367], ["O", "1a", 0.9308, 0.3928, 0.0097], ["N", "1a", -0.0044, 0.1328, 0.7528], ["N", "1a", 0.1521, 0.1634, 0.0607], ["N", "1a", 0.2553, 0.647, 0.3001], ["N", "1a", 0.2629, 0.0043, 0.673], ["N", "1a", 0.3413, 0.5134, 0.9158], ["N", "1a", 0.5093, 0.5074, 0.2182]], "relaxed_in": "r²SCAN+rVV10", "starting_structure": "a measured one from the Crystallography Open Database"}, "values": {"mean_charges_e": {"C": 0.74, "H": 0.31, "O": -1.26, "N": -1.3}, "charges_of_unlike_sites_e": {"C1": 0.3, "C2": 0.43, "C3": 1.13, "C4": 0.42, "C5": 1.77, "C6": 1.13, "C7": 0.41, "C8": 0.42, "C9": 1.67, "C10": 0.29, "C11": -0.04, "C12": 0.03, "C13": 1.78, "C14": 1.72, "C15": -0.04, "C16": -0.04, "C17": 1.72, "C18": -0.04, "C19": 0.04, "C20": 1.67, "H1": 0.53, "H2": 0.66, "H3": 0.56, "H4": 0.21, "H5": 0.13, "H6": 0.48, "H7": 0.52, "H8": 0.5, "H9": 0.54, "H10": 0.21, "H11": 0.46, "H12": 0.13, "H13": 0.56, "H14": 0.66, "H15": 0.07, "H16": 0.56, "H17": 0.12, "H18": 0.1, "H19": 0.11, "H20": 0.1, "H21": 0.05, "H22": 0.06, "H23": 0.09, "H24": 0.55, "H25": 0.12, "H26": 0.07, "O1": -1.27, "O2": -1.25, "O3": -1.28, "O4": -1.28, "O5": -1.25, "O6": -1.27, "O7": -1.29, "O8": -1.23, "O9": -1.25, "O10": -1.24, "O11": -1.23, "O12": -1.29, "N1": -1.35, "N2": -1.16, "N3": -1.38, "N4": -1.37, "N5": -1.16, "N6": -1.36}, "mean_basin_volumes_Å3": {"C": 7.9, "H": 4.1, "O": 16.6, "N": 12.9}}, "ground_state": {"method": "r²SCAN+rVV10", "program": "our DFT code", "energy_above_hull_meV_per_atom": 173, "magnetic_order": "none"}, "notes_on_the_results": {"notes": ["The remaining notes are on the crystal's structure and ground state.", "Its volume ends 6% smaller than in the measured structure from which it began. The calculation leaves out thermal and zero-point expansion."]}, "run_times": {"this_property": ["Our DFT code, r²SCAN+rVV10 single point with Bader charges (64 atoms, 84 k-points): 48 s on 16 vCPUs (AMD EPYC)."]}}